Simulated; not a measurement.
{"formula": "CsNO3", "space_group": "P3_1", "property": "relaxed structure and ground state", "method": {"name": "BEEF-vdW", "program": "VASP 6.6.1", "in_general": "The crystal is relaxed with density functional theory in VASP, a plane-wave PAW code, using BEEF-vdW, a nonlocal van der Waals functional that was trained on molecules, solids and surfaces, with spin. DFT starts from a learned potential's guess (PET-MAD or PET-OMat) where that lies near the starting structure, and from the starting structure too where the guess goes far. A few collinear magnetic orders are tried wherever a moment survives, and the relaxation keeps the starting symmetry unless such an order lowers it. All this is at 0 K, for perfectly ordered crystals, without zero-point energy, spin–orbit coupling or a Hubbard U. VASP gives the energies, forces and stresses, and our own optimiser moves the atoms and the cell, with the stress corrected for the finite cutoff."}, "structure": {"cell": {"a": 11.329, "c": 8.021}, "sites": [["Cs", "3a", 0.0988, 0.2204, 0], ["Cs", "3a", 0.1108, 0.5552, 0.3492], ["Cs", "3a", 0.446, 0.2296, 0.367], ["N", "3a", 0.098, 0.8945, 0.1396], ["N", "3a", 0.1305, 0.5925, 0.8257], ["N", "3a", 0.4621, 0.2243, 0.8964], ["O", "3a", 0.0216, 0.2417, 0.4358], ["O", "3a", 0.069, 0.8161, 0.2633], ["O", "3a", 0.0729, 0.4667, 0.7974], ["O", "3a", 0.0974, 0.6387, 0.9498], ["O", "3a", 0.1111, 0.1134, 0.3838], ["O", "3a", 0.224, 0.6757, 0.7282], ["O", "3a", 0.4158, 0.3019, 0.9323], ["O", "3a", 0.4208, 0.1483, 0.7698], ["O", "3a", 0.5523, 0.2227, -0.0105]], "relaxed_in": "BEEF-vdW", "starting_structure": "a calculated one from the Materials Project", "before_relaxation": {"space_group": "P3_1", "cell": {"a": 10.846, "c": 7.681}, "sites": [["Cs", "3a", 0.099, 0.2217, 0], ["Cs", "3a", 0.1089, 0.5537, 0.3512], ["Cs", "3a", 0.4451, 0.2305, 0.3765], ["N", "3a", 0.0977, 0.8997, 0.1348], ["N", "3a", 0.136, 0.5983, 0.8257], ["N", "3a", 0.4677, 0.2278, 0.9083], ["O", "3a", 0.0091, 0.2324, 0.4275], ["O", "3a", 0.0718, 0.8179, 0.2624], ["O", "3a", 0.0745, 0.4668, 0.8003], ["O", "3a", 0.103, 0.6503, 0.9523], ["O", "3a", 0.1097, 0.1049, 0.3781], ["O", "3a", 0.2337, 0.6821, 0.7225], ["O", "3a", 0.4222, 0.3107, 0.9466], ["O", "3a", 0.4229, 0.1486, 0.7768], ["O", "3a", 0.561, 0.224, 0.0044]]}}, "values": {"volume_Å3_per_atom": 19.81, "density_g_per_cm3": 3.27, "formation_energy_eV_per_atom": -1.018, "band_gap_eV": 3.42, "least_direct_gap_eV": 3.44, "magnetic_order": "none"}, "notes_on_the_results": {"notes": ["Relaxed CsNO₃: space group P3_1, 45 atoms in the primitive cell, 19.81 Å³ per atom, 3.27 g/cm³", "Neighbours: Cs1 and Cs3 have 12 O at 3.24 to 3.78 Å [more O from 4.31 Å]. Cs2 has 11 O at 3.24 to 3.70 Å [1 more O at 3.92 Å]. N1, N2 and N3 have 3 O at 1.26 to 1.27 Å. O1, O2, O4, O5, O6, O8 and O9 have 1 N at 1.26 to 1.27 Å and 4 Cs at 3.24 to 3.72 Å. O3 and O7 have 1 N at 1.26 Å and 3 Cs at 3.27 to 3.70 Å. The shortest Cs–N distance is 3.77 Å.", "Formation energy: −1.018 eV per atom, from bcc Cs (space group Im-3m), N₂ molecules and O₂ molecules.", "Magnetism: no moments survive from a start with parallel spins.", "Band gap (BEEF-vdW): 3.42 eV, indirect, from Γ to L. The least direct gap is 3.44 eV, at L."]}, "run_times": {"this_calculation": ["The learned potential PET-MAD, first guess at the structure, which DFT may not use (45 atoms): 22 s on 4 vCPUs (Intel Xeon).", "VASP, BEEF-vdW single point, 2 runs (45 atoms): 4.0 min (9 k-points, spin-polarised, light settings) and 8.7 min (36 k-points) on 32 vCPUs (AMD EPYC).", "The learned potential PET-OMat, finite-difference Hessian to precondition DFT's relaxation (45 atoms): 19 s on 4 vCPUs (AMD EPYC).", "VASP, BEEF-vdW relaxation (45 atoms, 9 k-points, 5 steps): 12 min on 32 vCPUs (AMD EPYC).", "VASP, BEEF-vdW single point with band energies (45 atoms, 12 k-points, bands at 105 k-points): 37 min on 32 vCPUs (AMD EPYC).", "Together these used 33 vCPU-hours."]}}